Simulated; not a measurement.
{"formula": "C5H3NOS", "space_group": "P2_1/c", "property": "orbital make-up of the electronic states", "method": {"name": "r²SCAN+rVV10, with Löwdin's projections of the states", "program": "our DFT code", "known_error": "In our tests on 61 crystals, our DFT code and VASP agreed within 0.05 eV on a centre and 1 point on a share nine times in ten, but another choice of orbitals often changes a share by 10 to 60% of itself, and typically moves a centre by 0.1 eV, or by 0.3 for an early metal's d and 0.7 for a metal's p."}, "notes": ["Our DFT code projects the states on free atoms' orbitals, made orthogonal by Löwdin's method, and our own script averages over energy, so counts and shares are approximate.", "A shell's centre is the mean energy of the middle 80% of its filled states, over all its element's atoms, and its marks are the means around their 10% and 90% points. Its count includes its share of the bonds, so a formally empty shell has one too.", "Energies are from the valence-band top, and states are counted down to −12 eV. A shell may have gaps between its marks, so its centre is a mean and needn't be a level. Weight in a distant band can pull a mark far out, and the centre too.", "The shares of the highest filled and the lowest empty state are means over any states that are degenerate with them. Those within 0.3 eV can differ, since a flatter band nearby can outweigh that state.", "The rest of the states lies in shells that aren't named, such as most elements' outer s, or in no orbital, as between the atoms.", "The remaining notes are on the crystal's structure and ground state.", "In a crystal of molecules, the gap in r²SCAN+rVV10 was typically 35 to 45% narrower than by G₀W₀ in our tests."], "caution": "Some of these results are doubtful; see the notes after them.", "structure": {"cell": {"a": 7.378, "b": 8.233, "c": 10.589, "beta": 124.04}, "sites": [["C", "4e", 0.2188, 0.1655, 0.4302], ["C", "4e", 0.2489, 0.6163, 0.0153], ["C", "4e", 0.2574, 0.1546, 0.5735], ["C", "4e", 0.2581, 0.7144, 0.5263], ["C", "4e", 0.2757, 0.5071, 0.1233], ["H", "4e", 0.2025, 0.2266, 0.8669], ["H", "4e", 0.2671, 0.1169, 0.1109], ["H", "4e", 0.3078, 0.5413, 0.2326], ["O", "4e", 0.2772, 0.2201, 0.1617], ["N", "4e", 0.2648, 0.5739, 0.534], ["S", "4e", 0.2032, 0.5207, 0.855]], "relaxed_in": "r²SCAN+rVV10", "starting_structure": "a measured one from the Crystallography Open Database"}, "values": {"filled_shells": {"C 2p": {"electrons_per_atom": 2.6, "centre_eV": -5.22, "lower_mark_eV": -10.0, "upper_mark_eV": -0.9}, "H 1s": {"electrons_per_atom": 0.6, "centre_eV": -7.22, "lower_mark_eV": -10.4, "upper_mark_eV": -4.5}, "O 2p": {"electrons_per_atom": 4.7, "centre_eV": -5.1, "lower_mark_eV": -10.0, "upper_mark_eV": -1.6}, "N 2p": {"electrons_per_atom": 3.6, "centre_eV": -4.07, "lower_mark_eV": -5.7, "upper_mark_eV": -2.3}, "S 3p": {"electrons_per_atom": 3.7, "centre_eV": -3.83, "lower_mark_eV": -7.3, "upper_mark_eV": -0.9}}, "shares_within_0.3_eV_of_the_valence_band_top_percent": {"C 2p": 56, "O 2p": 23, "S 3p": 14, "N 2p": 5, "the rest": 2}, "shares_within_0.3_eV_of_the_conduction_band_bottom_percent": {"C 2p": 63, "N 2p": 16, "S 3p": 15, "the rest": 5}, "shares_of_the_highest_filled_state_percent": {"C 2p": 58, "O 2p": 21, "S 3p": 13, "N 2p": 6, "the rest": 2}, "shares_of_the_lowest_empty_state_percent": {"C 2p": 61, "S 3p": 18, "N 2p": 15, "the rest": 5}}, "ground_state": {"method": "r²SCAN+rVV10", "program": "our DFT code", "energy_above_hull_meV_per_atom": 338, "magnetic_order": "none"}, "notes_on_the_results": {"notes": ["What a shell has below the lowest energy that is counted, as in the 2s bands of N, O and F, is left out, so its count can be short. That limit may run through a band here, so the marks and centres of H 1s may depend on it."]}, "run_times": {"this_property": ["Our DFT code, r²SCAN+rVV10 single point with density of states (44 atoms, 36 k-points, 392-point k-mesh for the density of states): 56 s on 16 vCPUs (AMD EPYC)."]}}